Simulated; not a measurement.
{"formula": "CsCoPuCl6", "space_group": "C2", "property": "magnetic ground state among collinear orders", "method": {"name": "r²SCAN+U (U = 2.3 eV on Co and 1 eV on Pu)", "program": "our DFT code", "known_error": "On oxides and halides with a U in our tests, it told rightly whether a magnet has a net moment or is an antiferromagnet in 158 of 184, missed measured ordered moments by 0.3 μB on average, and gave an order to 10 of 11 that really have none."}, "notes": ["The moments are spins alone, and a site's is that within a sphere whose radius is about 0.4 of its atom's shortest bond.", "A label such as Cl2 counts that element's sites, in the structure's order.", "The values with spin–orbit coupling rest on a further run, with no atom moved and the spins started along c. All the others leave it out. A small change in an actinide's spin doesn't show that the coupling matters little.", "The crystal's structure is within 0.1 Å of space group P312.", "The moments on plutonium are the spins alone, without the orbital moment, which opposes the spin and is usually as large or larger. The real moments on plutonium, and their order, may be quite different, or they may vanish. With five 5f electrons plutonium's real moment is about 1 μB at most, and with six it is zero, so a larger spin here doesn't mean a larger real moment.", "In our tests on five chlorides and bromides, the gap in r²SCAN with a U was up to 1.5 eV too narrow.", "With spin–orbit coupling a gap in r²SCAN+U is usually too narrow, so it needn't be nearer the real one than the gap without.", "With a U, an order of the d orbitals can distort a crystal far more than it really does."], "caution": "Some of these results are doubtful; see the notes after them.", "values": {"magnetic_order": "ferrimagnetic", "kind_of_order_is_decided_in_this_method": false, "net_moment_μB_per_formula_unit": 2.0, "magnetisation_T": 0.075, "site_moments_μB": {"Co": -2.69, "Pu": 4.72, "Cl2": -0.04, "Cl3": -0.05, "Cl1": -0.05}, "with_spin_orbit": {"sizes_of_spin_moments_μB": {"Co": 2.69, "Pu": 4.55}, "net_spin_moment_μB_per_formula_unit": 1.86}, "without_it_on_the_same_k_points": {"sizes_of_spin_moments_μB": {"Co": 2.69, "Pu": 4.72}, "net_spin_moment_μB_per_formula_unit": 2.0}, "list_of_orders": [{"order": "the ground state's order (spins opposed in all of the Co–Pu pairs at 3.93 Å, none of the Co–Co pairs at 6.77 Å and none at 7.76 Å)", "energy_meV_per_magnetic_atom": -6.7}, {"order": "spins opposed in all of the Co–Pu pairs at 3.93 Å, none of the Co–Co pairs at 6.77 Å and all at 7.76 Å", "energy_meV_per_magnetic_atom": -6.7}, {"order": "spins opposed in 2/3 of the Co–Pu pairs at 3.93 Å, all of the Co–Co pairs at 6.77 Å and none at 7.76 Å", "energy_meV_per_magnetic_atom": -4.7}, {"order": "parallel spins", "energy_meV_per_magnetic_atom": 0}]}, "structure": {"cell": {"a": 6.772, "b": 11.832, "c": 7.763, "beta": 90.22}, "sites": [["Cs", "2a", 0, 0, 0], ["Co", "2b", 0, 0.3341, 0.5], ["Pu", "2b", 0, 0.6654, 0.5], ["Cl", "4c", 0.1263, 0.4864, 0.3095], ["Cl", "4c", 0.1593, 0.193, 0.3111], ["Cl", "4c", 0.2023, 0.8234, 0.3141]], "relaxed_in": "r²SCAN+U (U = 2.3 eV on Co and 1 eV on Pu)", "starting_structure": "a calculated one from the Alexandria database"}, "ground_state": {"method": "r²SCAN+U", "program": "our DFT code", "energy_above_hull_meV_per_atom": 38}, "repeats": [{"of": "relaxation and ground state", "report": ["VASP relaxed CsCoPuCl₆ again in r²SCAN+U, from our DFT code's structure and magnetic order, with VASP's own PAW files. Our DFT code's values are in brackets.", "It has space group C2 (within 0.1 Å of space group P312), with a = 6.762 Å (6.772 Å), b = 11.822 Å (11.832 Å), c = 7.773 Å (7.763 Å), β = 90.23° (90.22°), and no atom shifted by more than 0.004 Å within the cell.", "Formation energy: −1.944 eV per atom (−1.948).", "Volume: 34.52 Å³ per atom (34.56).", "Gap: 1.97 eV (2.00).", "Largest site moment: 4.71 μB (4.72).", "VASP's U acts within its atomic spheres, on other orbitals than our DFT code's, so the codes differ more than they would without a U. VASP's fitted energies for Co, Pu and Cl were matched to our DFT code's results, so the formation energies agree partly by construction.", "In the repeat of the ground state's state, each element's largest moment in μB is Co 2.71 (2.69) and Pu 4.71 (4.72).", "The repeat ended in the magnetic order that it was started in.", "VASP can't search for the lowest filling of the d and f orbitals, so it was started from the one that our DFT code found, and kept that. Started from free atoms instead, it finds another filling, with a gap of about 1.8 eV, 8 meV per atom higher."], "run_times": {"this_calculation": ["The learned potential PET-OMat, finite-difference Hessian to precondition DFT's relaxation (9 atoms): 8 s on 4 vCPUs (AMD EPYC).", "VASP, r²SCAN+U relaxation (9 atoms, 144 k-points, spin-polarised, 3 steps): 30 min on 16 vCPUs (AMD EPYC).", "VASP, r²SCAN+U single point (9 atoms, 144 k-points, spin-polarised): 53 min on 16 vCPUs (Intel Xeon).", "VASP, r²SCAN+U single point with band energies (9 atoms, 144 k-points, bands at 122 k-points, spin-polarised): 21 min on 16 vCPUs (AMD EPYC).", "Together these used 28 vCPU-hours."]}}], "notes_on_the_results": {"notes": ["By their coarse meshes of k-points, the list's energies can be several meV off.", "The crystal's relaxation began in space group P312 with 9 atoms in the primitive cell, and didn't keep that symmetry.", "The magnetic order is undecided, since the lowest states are too close to rank with confidence. One of them has opposed spins and no net moment, and the values are for another. Spins are opposed in all of the Co–Pu pairs at 3.93 Å.", "This is the lowest state found from 12 collinear starts. The list's distances and energies, per Co or Pu atom, are from rougher runs with fewer k-points, on the structure relaxed from parallel spins. With the two compared states relaxed and with the full k-points, this state lies 6.8 meV per Co or Pu atom below parallel spins. The list leaves out further states, from −4.7 up.", "The electrons with a U may settle in several states, and this is the lowest that a search found in this cell. The orbitals with a U have less symmetry than the starting structure, and the atoms were free to follow."]}}